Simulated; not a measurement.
{"formula": "Pu2HCl3", "space_group": "C2/m", "property": "magnetic ground state among collinear orders", "method": {"name": "r²SCAN+U (U = 1 eV on Pu)", "program": "dft", "known_error": "Our tests don't give its error for the magnetic order of a compound of Np or Pu, and it can choose the wrong order, or give one to a crystal that really has none."}, "notes": ["The moments are spins alone, and a site's is that within a sphere whose radius is about 0.4 of its atom's shortest bond.", "A label such as Pu1 counts that element's sites, in the structure's order.", "The values with spin–orbit coupling rest on a further run, with no atom moved and the spins started along c. All the others leave it out. A small change in an actinide's spin doesn't show that the coupling matters little.", "The moments on plutonium are the spins alone, without the orbital moment, which opposes the spin and is usually as large or larger. The real moments on plutonium, and their order, may be quite different, and in many such metals they vanish. With five 5f electrons plutonium's real moment is about 1 μB at most, and with six it is zero, so a larger spin here doesn't mean a larger real moment."], "caution": "Some of these results are doubtful; see the notes after them.", "structure": {"cell": {"a": 15.267, "b": 4.138, "c": 10.379, "beta": 114.87}, "sites": [["Pu", "4i", 0.093, 0, 0.4502], ["Pu", "4i", 0.3618, 0, 0.1936], ["H", "4i", 0.0799, 0, 0.6718], ["Cl", "4i", 0.1554, 0, 0.0061], ["Cl", "4i", 0.2722, 0, 0.3833], ["Cl", "4i", 0.4434, 0, 0.7579]], "relaxed_in": "r²SCAN+U (U = 1 eV on Pu)", "starting_structure": "a calculated one from the Alexandria database"}, "values": {"magnetic_order": "antiferromagnetic", "kind_of_order_is_decided_in_this_method": false, "net_moment_μB_per_formula_unit": 0.0, "site_moments_μB": {"Pu1": [4.82, -4.82], "Pu2": [4.9, -4.9]}, "with_spin_orbit": {"sizes_of_spin_moments_μB": {"Pu": 4.66}}, "without_it_on_the_same_k_points": {"sizes_of_spin_moments_μB": {"Pu": 4.86}}, "list_of_orders": [{"order": "parallel spins", "energy_meV_per_magnetic_atom": 0}, {"order": "spins opposed in none of the Pu1–Pu2 pairs at 4.00 Å, none at 4.02 Å, none at 4.04 Å, none of the Pu2–Pu2 pairs at 4.54 Å, all of the Pu1–Pu1 pairs at 4.88 Å, all of the Pu1–Pu2 pairs at 5.77 Å, 1/4 at 7.08 Å and half at 7.12 Å", "energy_meV_per_magnetic_atom": 0.7}, {"order": "spins opposed in none of the Pu1–Pu2 pairs at 4.00 Å, none at 4.02 Å, none at 4.04 Å, all of the Pu2–Pu2 pairs at 4.54 Å, none of the Pu1–Pu1 pairs at 4.88 Å, none of the Pu1–Pu2 pairs at 5.77 Å, 1/4 at 7.08 Å and none at 7.12 Å", "energy_meV_per_magnetic_atom": 1.5}, {"order": "the ground state's order (spins opposed in none of the Pu1–Pu2 pairs at 4.00 Å, all at 4.02 Å, none at 4.04 Å, half of the Pu2–Pu2 pairs at 4.54 Å, half of the Pu1–Pu1 pairs at 4.88 Å, none of the Pu1–Pu2 pairs at 5.77 Å, all at 7.08 Å and half at 7.12 Å)", "energy_meV_per_magnetic_atom": 6.4}]}, "ground_state": {"method": "r²SCAN+U", "program": "dft", "energy_above_hull_meV_per_atom": 0}, "notes_on_the_results": {"notes": ["By their coarse meshes of k-points, the list's energies can be several meV off.", "The lowest calculated mixture of competing phases rests on the fitted energy of Pu, with which that metal's compounds can be off by 1 eV for each of its atoms. Alloys and other metal-rich compounds of Pu are left out in r²SCAN+U, and one of them might lower the mixture.", "The magnetic order is undecided, since the lowest states are too close to rank with confidence. One of them has a net moment of 6.0 μB per formula unit, and the values are for another. Spins are parallel out to 3.41 Å, and opposed in half of the Pu1–Pu2 pairs at 3.99 Å and in half at 4.04 Å. The spins form alternating (111) layers, 3.5 Å apart. The pairs that Cl bridges at over 140° are Pu–Cl–Pu at 5.76 Å (153°), all parallel.", "This is the lowest state found from 35 collinear starts. The list's distances and energies, per Pu, are from rougher runs with fewer k-points, on the structure relaxed from parallel spins. With the two compared states relaxed and with the full k-points, this state lies 3.3 meV per Pu below parallel spins. The gap depends on the order: in r²SCAN+U and on the same k-points, another state, with a net moment of 6.0 μB per formula unit, has a gap of 0.28 eV. The list leaves out further states, from +2.2 up.", "An order of the f orbitals strains the crystal by up to 0.7% and shifts atoms by up to 0.03 Å, which is averaged out in the structure that is given.", "The electrons with a U may settle in several states, and this is the lowest that a search found in this cell. The orbitals with a U have less symmetry than the starting structure, and the atoms were free to follow.", "The crystal comes out as a metal with its U, which suits insulators: a U favours moments, and an order of charges or orbitals that would open a gap can be missed."]}}